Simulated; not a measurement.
{"formula": "C15H14N2OS", "space_group": "P-1", "property": "spin–orbit splittings at the band edges", "method": {"name": "r²SCAN with spin–orbit coupling", "program": "dft", "known_error": "In our tests on 11 semiconductors with no atom heavier than tellurium, r²SCAN's split-off energies were typically 5% under the measured ones (in Carrier and Wei, arXiv:cond-mat/0403409), while its gaps are usually too narrow, and its spin splittings have had only one test against measurement (Sakano et al., arXiv:1205.3005)."}, "notes": ["The bands, and so the gap, were made self-consistent with spin–orbit coupling, with no atom moved.", "The crystal has an inversion, which with time reversal keeps every level twofold, so no band's spins are split.", "Coordinates of k are in the reciprocal axes of the conventional cell.", "The remaining notes are on the crystal's structure and ground state.", "In a crystal of molecules, the gap in r²SCAN+rVV10 was typically 35 to 45% narrower than by G₀W₀ in our tests."], "values": {"r²SCAN_gap_without_the_coupling_eV": 2.82, "r²SCAN_gap_with_the_coupling_eV": 2.82, "valence_top_at": "Γ", "conduction_bottom_at": "near k = (0.15, 0.17, −0.4)", "valence_spin_splitting_meV": 0, "valence_spin_splitting_coefficient_α_eV_Å": 0, "conduction_spin_splitting_meV": 0, "conduction_spin_splitting_coefficient_α_eV_Å": 0}, "structure": {"cell": {"a": 8.303, "b": 8.613, "c": 10.754, "alpha": 90.95, "beta": 107.68, "gamma": 116.19}, "sites": [["C", "2i", -0.0024, 0.3243, 0.4441], ["C", "2i", 0.0429, 0.1653, 0.6225], ["C", "2i", 0.0696, 0.7756, 0.4651], ["C", "2i", 0.1811, 0.3711, 0.4451], ["C", "2i", 0.206, 0.9734, 0.0556], ["C", "2i", 0.218, 0.4262, 0.0696], ["C", "2i", 0.2251, 0.2076, 0.621], ["C", "2i", 0.233, 0.5793, 0.1276], ["C", "2i", 0.2489, 0.4188, 0.9499], ["C", "2i", 0.2953, 0.3143, 0.5339], ["C", "2i", 0.2859, 0.7275, 0.0683], ["C", "2i", 0.293, 0.5653, 0.8881], ["C", "2i", 0.313, 0.7207, 0.9471], ["C", "2i", 0.3355, 0.1333, 0.7113], ["C", "2i", 0.4158, 0.9568, 0.2604], ["H", "2i", -0.0114, 0.0814, 0.6897], ["H", "2i", 0.0929, 0.6334, 0.6261], ["H", "2i", 0.0954, 0.9622, 0.0952], ["H", "2i", 0.1425, 0.909, 0.9529], ["H", "2i", 0.2121, 0.8097, 0.4654], ["H", "2i", 0.1824, 0.3128, 0.1186], ["H", "2i", 0.2031, 0.5852, 0.2183], ["H", "2i", 0.2355, 0.4511, 0.3763], ["H", "2i", 0.2408, 0.3004, 0.9054], ["H", "2i", 0.3022, 0.1119, 0.0626], ["H", "2i", 0.3178, 0.5605, 0.795], ["H", "2i", 0.3517, 0.8367, 0.901], ["H", "2i", 0.4391, 0.3529, 0.5354], ["H", "2i", 0.4497, 0.1059, 0.5715], ["O", "2i", 0.3069, 0.0857, 0.8123], ["N", "2i", 0.3117, 0.8882, 0.1321], ["N", "2i", 0.472, 0.1174, 0.6709], ["S", "2i", 0.4155, 0.126, 0.3396]], "relaxed_in": "r²SCAN+rVV10", "starting_structure": "a measured one from the Crystallography Open Database"}, "ground_state": {"method": "r²SCAN+rVV10", "program": "dft", "energy_above_hull_meV_per_atom": 190, "magnetic_order": "none"}, "notes_on_the_results": {"notes": ["Without the coupling, neither edge is a threefold level that lies clear of the other bands, so no split-off energy is given.", "The remaining notes are on the crystal's structure and ground state.", "Its volume ends 8% smaller than in the measured structure from which it began. The calculation leaves out thermal and zero-point expansion."]}, "run_times": {"this_property": ["r²SCAN single point, 2 runs (66 atoms): 13 s (18 k-points) and 52 s (80 k-points) on 16 vCPUs (Intel Xeon).", "r²SCAN single point with band energies, 3 runs (66 atoms, 18 k-points): from 19 s (bands at 30 k-points) to 36 s (bands at 69 k-points) on 16 vCPUs (Intel Xeon), summing to 85 s.", "r²SCAN+SOC single point with band energies (66 atoms, 18 k-points, with a search for the band edges over many further k-points): 46 s on 16 vCPUs (Intel Xeon).", "Together these used 52 vCPU-minutes."]}}